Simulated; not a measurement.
{"formula": "Y3Ir5B2", "space_group": "P4/mbm", "property": "relaxed structure and formation energy", "method": {"name": "r²SCAN", "program": "our DFT code", "known_error": "On alloys and other crystals with few anions or none in our tests, it missed measured formation enthalpies by 0.05 eV per atom and volumes by 1.5% on average. Its competing phases and elements may have used any of our builds. Put on one zero, their energies agreed within 0.13 meV per atom in nine of ten, but about one magnetic run in fifty ended in another state."}, "notes": ["A learned potential took the relaxation's first steps, and DFT finished it. No distortion of lower symmetry was looked for, except any that an order of spins or orbitals brings, so the crystal may be unstable against one.", "The values with spin–orbit coupling rest on a further run, with no atom moved. All the others leave it out. In our tests on six compounds, our DFT code and VASP differed by 0.01 eV per atom on average in the coupling's effect on the formation energy.", "The hull is built from a list of measured and predicted phases of these elements, in the same method. Most of those were relaxed by a learned potential and then loosely by DFT, which in a few left the potential's cell as it was.", "In our tests the cohesive energies of 22 transition metals missed by 0.4 eV per atom on average, and a compound carries its elements' errors in proportion.", "The states at the Fermi level are averaged over about 0.1 eV.", "A label such as Y1 counts that element's sites, in the structure's order.", "The formation energy is relative to hcp Y (ferromagnetic in r²SCAN, unlike the real metal; the moments lower that metal by about 40 meV per Y atom), fcc Ir and α-rhombohedral B.", "Our list of phases has no other structure of this formula, so none was compared."], "structure": {"cell": {"a": 9.932, "c": 3.196}, "sites": [["Y", "2a", 0, 0, 0], ["Y", "4g", 0.1773, 0.6773, 0], ["Ir", "2c", 0, 0.5, 0.5], ["Ir", "8j", 0.0697, 0.2334, 0.5], ["B", "4g", 0.3817, 0.8817, 0]], "relaxed_in": "r²SCAN", "before_relaxation": {"source": "a guess, made by putting other elements into a known structure and scaling its cell", "space_group": "P4/mbm", "cell": {"a": 10.016, "c": 3.196}, "sites": [["Y", "2a", 0, 0, 0], ["Y", "4g", 0.1767, 0.6767, 0], ["Ir", "2c", 0, 0.5, 0.5], ["Ir", "8j", 0.0703, 0.2227, 0.5], ["B", "4g", 0.3777, 0.8777, 0]]}}, "values": {"formation_energy_eV_per_atom": -0.793, "energy_above_hull_meV_per_atom": 62, "cohesive_energy_eV_per_atom": 6.83, "band_gap_eV": 0.0, "states_at_fermi_level_per_eV_per_atom": 0.23, "unenhanced_sommerfeld_coefficient_mJ_per_K2_per_mol_of_atoms": 0.55, "density_g_per_cm3": 13.16, "volume_Å3_per_atom": 15.76, "magnetic_order": "none", "formation_energy_with_spin_orbit_eV_per_atom": -0.773, "band_gap_with_spin_orbit_eV": 0.0, "states_at_fermi_level_with_spin_orbit_per_eV_per_atom": 0.24, "dimensions_of_bonding": 3, "is_polar": false, "nearest_neighbours_Å": {"Ir–B": 2.23, "Y–B": 2.87, "Y–Ir": 2.9}, "neighbours": {"Y1": "8 Ir at 2.90 Å and 6 Y (2 at 3.20 and 4 at 3.66 Å)", "Y2": "3 B (1 at 2.87 and 2 at 2.99 Å), 10 Ir (2 at 2.96, 4 at 3.03 and 4 at 3.06 Å) and 4 Y (2 at 3.20 and 2 at 3.66 Å)", "Ir1": "4 B at 2.31 Å, 4 Ir at 2.74 Å and 4 Y at 2.96 Å", "Ir2": "2 B at 2.23 Å (92° apart), 2 Ir at 2.74 and 2.77 Å and 6 Y (2 at 2.90, 2 at 3.03 and 2 at 3.06 Å)", "B": "6 Ir (4 at 2.23 and 2 at 2.31 Å) and 3 Y (1 at 2.87 and 2 at 2.99 Å) [BIr₆Y₃ tricapped trigonal prism]"}, "lowest_mixture_of_other_formulas": [{"formula": "YIr2B2", "space_group": "Fddd", "share_of_atoms": 0.5, "formation_energy_eV_per_atom": -0.841, "structure_is_from": "the Materials Project"}, {"formula": "YIr2", "space_group": "Fd-3m", "share_of_atoms": 0.36, "formation_energy_eV_per_atom": -0.872, "structure_is_from": "the Materials Project"}, {"formula": "Y4Ir3", "space_group": "R-3m", "share_of_atoms": 0.14, "formation_energy_eV_per_atom": -0.859, "structure_is_from": "Alexandria"}], "energy_above_that_mixture_meV_per_atom": 62}, "notes_on_the_results": {"notes": ["No lower state came from starting with parallel or opposed spins.", "Its electrons could fill whole bands, but these overlap the next by at least 0.82 eV."]}, "run_times": {"relaxation_and_ground_state": ["The learned potential PET-MAD, first guess at the structure, which DFT may not use (20 atoms): 11 s on 4 vCPUs (AMD EPYC).", "Our DFT code, r²SCAN single point, 6 runs (20 atoms): from 22 s (108 k-points, light settings) to 56 s (108 k-points, spin-polarised, light settings) on 4 vCPUs (Intel Xeon), summing to 3.5 min.", "Our DFT code, r²SCAN single point, 5 runs: from 13 s (20 atoms, 288 k-points) to 56 s (40 atoms, 54 k-points, spin-polarised, light settings) on 16 vCPUs (Intel Xeon), summing to 2.6 min.", "Our DFT code, r²SCAN relaxation (20 atoms, 126 k-points, 5 steps): 16 s on 16 vCPUs (Intel Xeon).", "Our DFT code, r²SCAN single point with band energies (20 atoms, 144 k-points, bands at 102 k-points): 20 s on 16 vCPUs (Intel Xeon).", "Our DFT code, r²SCAN single point with density of states (20 atoms, 81 k-points, 648-point k-mesh for the density of states): 18 s on 16 vCPUs (Intel Xeon).", "Our DFT code, r²SCAN+SOC single point with density of states (20 atoms, 81 k-points, 648-point k-mesh for the density of states): 38 s on 16 vCPUs (AMD EPYC).", "Together these used 81 vCPU-minutes."]}}